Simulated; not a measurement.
{"formula": "CaMgP2O7", "space_group": "P-1", "property": "point defect", "of": {"defect": "Ca on Mg's site"}, "method": {"name": "DD-RSH-CAM supercell at one k-point, with the atoms held where r²SCAN left them after a search in PBEsol, and corrected for its size", "program": "VASP 6.6.1, with our DFT code for the band gap and the permittivities, and pydefect 0.10.1 for the correction"}, "notes": ["Charges from +2 to −2 were calculated, in a supercell of 88 atoms whose images lie 9.5 Å apart. There, at one mean-value k-point, away from Γ, VASP relaxed 17 defect structures with PBEsol, and then, with r²SCAN, the best at each charge that the defect held. A relaxation stops, often at its first step in the second functional, once it is predicted to gain under 4 meV more in the first or 8 meV in the second, and that gain is counted. One that runs out of steps may have up to 50 meV left. The size correction (after Kumagai and Oba) uses a static permittivity of 6.8 to 10.7 by axis.", "VASP then ran DD-RSH-CAM on four of the defect's structures and on the perfect cell, with the atoms held. Those are the states that were stable in r²SCAN or might become so, and the hybrid hasn't tested any other charge. The valence-band top is the perfect cell's highest level, moved by r²SCAN's step from its k-point to the true top, and the gap of 9.7 eV is DD-RSH-CAM's by our DFT code. DD-RSH-CAM's share of exact exchange falls from 100% at short range to 37% at long range, which is the inverse of the crystal's electronic permittivity, and is half way between at 0.3 Å.", "An electron that might trap itself beside it wasn't sought. This Ca has its usual valence at a charge of 0, so at −2 the last electrons may be trapped on the host's atoms beside it. Only the nearest neighbours are listed, so longer bonds may be left out.", "In our tests on nine oxides of Zn, Cd or main-group metals, DD-RSH-CAM's gap was always wider than the measured one, by 0.7 eV on average. So this gap may be too wide, and levels may lie nearer one edge or both than is given.", "The remaining notes are on the crystal's structure and ground state.", "The gap in r²SCAN is typically 20 to 30% too narrow, by our tests."], "caution": "Some of these results are doubtful; see the notes after them.", "structure": {"cell": {"a": 6.437, "b": 6.531, "c": 6.622, "alpha": 66.14, "beta": 87.03, "gamma": 82.52}, "sites": [["Ca", "2i", 0.14, 0.2313, 0.3203], ["Mg", "2i", 0.3512, 0.4017, 0.7251], ["P", "2i", 0.142, 0.7307, 0.2493], ["P", "2i", 0.3709, 0.8615, 0.8276], ["O", "2i", 0.029, 0.3949, 0.7828], ["O", "2i", 0.066, 0.8838, 0.3631], ["O", "2i", 0.2195, 0.8947, 0.0169], ["O", "2i", 0.2716, 0.7066, 0.7534], ["O", "2i", 0.3283, 0.5542, 0.3646], ["O", "2i", 0.3743, 0.1023, 0.6575], ["O", "2i", 0.4158, 0.244, 0.063]], "relaxed_in": "r²SCAN", "starting_structure": "a guess, made by putting other elements into another crystal's structure, and relaxing or resizing it with learned potentials"}, "values": {"host_band_gap_eV": 9.73, "stable_charges": null, "transition_levels": [{"charges": "+1/0", "above_valence_band_eV": null, "below_conduction_band_eV": null}, {"charges": "0/-2", "above_valence_band_eV": null, "below_conduction_band_eV": null}]}, "ground_state": {"method": "r²SCAN", "program": "our DFT code", "energy_above_hull_meV_per_atom": 0, "magnetic_order": "none"}, "notes_on_the_results": {"notes": ["The study in r²SCAN has these doubts. At a charge of −2, but for the move of the conduction-band bottom to HSE06's, electrons are bound hardly more deeply than in the perfect crystal, if at all, and may lie on the host. So that charge isn't counted. A hole traps itself beside it by 1.10 eV, and in the perfect crystal by 1.15 eV, so the defect hardly binds it, and the energy and levels at a charge of +1 aren't counted. Whether a charge more negative than 0 is stable isn't known, since that turns on an energy that this method can't give. The hybrid ran only on its structures, so a level beside a charge of +1 and −2 isn't settled here either.", "As the Fermi level rises through the gap, the defect's charge seems to go from +1 to 0, then −2. (+1/0) isn't settled, and came out 2.01 eV above the valence-band top and 7.72 eV below the conduction-band bottom. (0/−2) isn't settled, and came out 7.97 eV above the valence-band top and 1.76 eV below the conduction-band bottom. It takes more than one electron at once (negative U), and there the charge −1 lies 0.99 eV higher.", "Counting from the valence-band top, the study from r²SCAN's energies, in HSE06's gap of 7.2 eV, has (+1/0) at 1.10 eV; (0/−2) at 5.92 eV. That puts (+1/0) 6.11 eV and (0/−2) 1.29 eV below HSE06's conduction-band bottom. That study's energy at a charge of +1 isn't plain r²SCAN's, whose self-interaction tends to spread a carrier. The trapped hole's energy is taken from its orbital, as calculated in the same structure without that carrier. Not all of that study's levels are settled.", "At a charge of 0, it has 6 O at 2.28 to 2.37 Å, where Mg had 6 O at 2.07 to 2.19 Å. At a charge of +1, with one unpaired electron and 74% of the atoms' spin on one O, it has 6 O at 2.27 to 2.38 Å, where Mg had 6 O at 2.07 to 2.19 Å. At a charge of −2, it has 6 O at 2.29 to 2.40 Å and 1 P at 2.78 Å, where Mg had 6 O at 2.07 to 2.19 Å, and one Ca atom has moved 1.1 Å away from the defect's site.", "At a charge of +1, DD-RSH-CAM leaves a force of 2.5 eV/Å, net of any in the perfect cell, on an atom, so that state might gain up to some tenths of an eV by relaxing. With self-interaction taken out, the study in r²SCAN traps a hole 1.10 eV from the valence-band top, at a charge of +1. Methods can differ by half an eV or more on such a carrier, even on one structure."], "on_the_method": {"known_error": "This sort of defect wasn't checked systematically, but donors' levels deeper than 0.1 eV were 0.4 eV from measured ones on average, and anion vacancies' 0.2 eV."}}, "run_times": {"this_property": ["Our DFT code, r²SCAN DFPT permittivity and Born charges with their ground state (22 atoms, 48 k-points, further k-points of its own for the field's response): 15 s on 16 vCPUs (AMD EPYC).", "Our DFT code, RPA@r²SCAN dielectric matrix at one q-point with its ground state (22 atoms, 4 k-points, 1,053 empty bands, 150 eV screening cutoff): 40 s on 16 vCPUs (Intel Xeon).", "Our DFT code, DD-RSH-CAM single point (22 atoms, 3×3×3 k-mesh): 78 s on 16 vCPUs (Intel Xeon).", "Our DFT code, DD-RSH-CAM's screened stand-in single point with band energies (22 atoms, 3×3×3 k-mesh, bands at 1 k-point): 45 s on 16 vCPUs (AMD EPYC).", "Our DFT code, r²SCAN single point (22 atoms, 48 k-points): 14 s on 4 vCPUs (AMD EPYC).", "Our DFT code, HSE06 single point with band energies (22 atoms, 3×3×3 k-mesh, bands at 1 k-point): 82 s on 16 vCPUs (AMD EPYC).", "Our DFT code, r²SCAN single point with band energies (22 atoms, 80 k-points, bands at 4 k-points): 12 s on 16 vCPUs (AMD EPYC).", "Our DFT code, r²SCAN DFPT Γ-point phonons, permittivity and Born charges with their ground state (22 atoms, 48 k-points, further k-points of its own for the field's response): 58 s on 16 vCPUs (AMD EPYC).", "pydefect, finite-size charge corrections, 25 runs: 2 to 7 s each on 4 vCPUs, summing to 76 s.", "Its runs, timed or not, include those on the perfect crystal, and the semilocal search for the defect's structures."]}}